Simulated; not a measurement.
{"material": "amorphous Sn₇₆Ga₂₄ oxide", "family": "amorphous oxide semiconductors", "design": {"base": "Sn", "second": "Ga", "second_percent": 24, "third": null, "third_percent": 0, "fourth": null, "fourth_percent": 0}, "nominal_atomic_percent": {"Ga": 8.33, "O": 65.28, "Sn": 26.39}, "method": "One cell of this glass, which learned potentials quenched from the melt and DFT then relaxed. One cell's values scatter about the glass's. Springs kept the hot anions from pairing. So fast a quench leaves more disorder than a real glass has, and the composition may really crystallise or unmix. VASP then calculated the cells in r²SCAN+rVV10 at one k-point, without spin. A learned potential proposes how the ions follow a strain or a field, and directions in which it slides are pinned. That can leave one cell's modulus a fifth too high. The moduli are Voigt's averages, an upper bound. Neighbours are counted within 1.32 times the cation's usual distance to its three nearest anions, and their means are over the cations. The mean bond length averages each kind of bond's median. The formation energy is from the elements' crystals and molecules, with no correction. The electrons' responses are plain r²SCAN's. The spectrum is of independent electrons on a finer mesh, with the empty bands raised by HSE06's shift. Tauc's line is fitted where α is 30,000 to 200,000 per cm, and no gap is given where it ends well below the cells' lowest transitions. The index is at 633 nm, from ε∞ in a finite field, with that spectrum's dispersion.", "check_against_measurements": {"summary": "Against measurements on dense films and bulk glasses of oxides and oxynitrides, this method's mean error, and its root-mean-square error in a change, were: density 1% low and 5% (45 cases); Young's modulus 18% low and 21% (29 cases); index 1% high and 3% (34 cases); dielectric constant κ 3% low and 37% (76 cases); Tauc gap 13% low and 23% (31 cases, and 1 with no value). Over amorphous materials of all sorts, they were 1% high and 2% for 50 bond lengths, and 1% high and 13% for 53 coordination numbers. No formation energy or thermal conductivity was compared.", "properties": {"density": {"bar": "met", "least_change_taken_as_resolved": "12%"}, "Young's modulus": {"bar": "missed, with an error in a change of 21% (23% among films), against a bar of 11% and 64% for predicting no change", "least_change_taken_as_resolved": "26%"}, "refractive index": {"bar": "missed, with an error in a change of 4.1% among films, against a bar of 3.5% and 19% for predicting no change", "least_change_taken_as_resolved": "7%"}, "dielectric constant κ": {"bar": "missed, with an error in a change of 37% (45% among films), against a bar of 15% and 90% for predicting no change", "least_change_taken_as_resolved": "57%"}, "mean bond length": {"bar": "missed, with an error in a change of 2.7% among films, against a bar of 2% and 22% for predicting no change", "least_change_taken_as_resolved": "4%"}, "mean coordination number": {"bar": "missed, with an error in a change of 13% (15% among films), against a bar of 10% and 69% for predicting no change", "least_change_taken_as_resolved": "17%"}}}, "atoms_in_the_cell": {"Ga": 8, "O": 64, "Sn": 26}, "density_g_per_cm3": 6.296, "youngs_modulus_gpa": 115.395, "mean_coordination": 5.5, "mean_bond_length_angstrom": 2.032, "formation_energy_ev_per_atom": -1.776, "bulk_modulus_gpa": 107.754, "shear_modulus_gpa": 43.66, "failures": [], "structure_from_the_learned_potential": {"cubic_cell_side_angstrom": 10.729, "positions_angstrom": {"Ga": [[7.636, 5.622, 10.095], [8.864, 7.523, 1.73], [6.138, 8.112, 8.441], [3.111, 6.412, 4.491], [0.865, 10.611, 0.041], [3.992, 1.771, 7.353], [6.478, 9.285, 0.945], [0.758, 7.512, 10.448]], "O": [[0.273, 5.435, 6.364], [0.112, 3.916, 10.151], [10.055, 5.45, 3.3], [0.896, 2.435, 5.536], [8.556, 6.522, 5.453], [3.775, 5.08, 9.563], [2.482, 7.788, 0.088], [1.658, 4.8, 1.103], [2.525, 2.416, 0.81], [6.932, 4.608, 8.553], [8.064, 8.613, 0.532], [7.521, 0.858, 1.657], [3.863, 10.51, 2.343], [7.087, 3.934, 2.873], [6.239, 6.882, 9.854], [9.793, 8.297, 7.189], [4.627, 4.078, 3.726], [5.598, 10.517, 10.579], [4.374, 8.301, 8.94], [4.886, 6.761, 3.906], [0.41, 0.92, 9.179], [4.866, 0.196, 7.953], [8.893, 5.924, 8.472], [4.173, 9.57, 4.878], [6.745, 4.676, 5.468], [9.719, 2.92, 8.011], [6.298, 7.296, 6.874], [0.073, 7.451, 1.515], [2.61, 7.777, 3.24], [6.984, 1.731, 4.522], [2.699, 10.597, 10.242], [9.956, 0.435, 6.868], [10.626, 1.295, 0.878], [6.337, 4.596, 0.408], [7.493, 6.523, 2.797], [0.133, 3.175, 2.849], [2.823, 6.778, 6.209], [3.841, 2.369, 9.359], [1.559, 9.034, 7.781], [2.134, 4.895, 3.939], [8.585, 0.545, 9.579], [9.169, 3.591, 5.236], [5.124, 7.922, 1.3], [0.338, 7.915, 4.964], [7.172, 1.662, 7.199], [1.613, 3.552, 8.135], [9.06, 5.932, 0.552], [8.768, 3.294, 0.655], [2.379, 1.981, 3.279], [6.509, 2.273, 9.93], [10.653, 9.151, 9.99], [9.317, 8.815, 3.222], [2.47, 0.747, 7.301], [1.04, 10.14, 1.825], [4.945, 2.406, 1.614], [7.935, 10.027, 5.329], [4.17, 1.684, 5.427], [0.842, 6.451, 8.856], [4.04, 5.414, 1.502], [4.884, 3.375, 7.149], [1.266, 10.481, 4.248], [6.418, 9.402, 2.837], [7.418, 9.454, 8.395], [9.46, 0.984, 3.952]], "Sn": [[7.721, 0.045, 3.435], [3.194, 9.821, 8.435], [0.811, 8.627, 3.095], [4.168, 6.867, 10.564], [8.251, 5.053, 4.078], [7.458, 5.78, 7.014], [5.592, 3.054, 5.184], [5.737, 5.514, 2.489], [1.073, 7.36, 6.859], [4.015, 0.928, 0.635], [0.751, 1.769, 7.371], [10.567, 4.784, 8.234], [5.313, 3.766, 9.193], [9.685, 2.146, 10.02], [10.361, 4.573, 1.408], [6.67, 0.572, 8.839], [2.257, 3.735, 10.049], [9.12, 8.441, 5.263], [0.402, 4.158, 4.705], [3.182, 0.408, 4.249], [3.026, 3.741, 2.412], [6.907, 2.701, 1.227], [9.531, 9.828, 8.457], [4.518, 8.647, 3.149], [8.61, 1.601, 5.83], [0.458, 1.169, 2.878]]}}, "structure_relaxed_by_dft": {"cubic_cell_side_angstrom": 10.718, "positions_angstrom": {"Ga": [[7.634, 5.622, 10.082], [8.864, 7.536, 1.715], [6.102, 8.087, 8.421], [3.136, 6.381, 4.475], [0.865, 10.618, 0.044], [3.993, 1.761, 7.335], [6.486, 9.299, 0.952], [0.749, 7.507, 10.418]], "O": [[0.27, 5.423, 6.344], [0.098, 3.919, 10.135], [10.054, 5.456, 3.291], [0.872, 2.413, 5.531], [8.536, 6.524, 5.433], [3.753, 5.06, 9.563], [2.472, 7.77, 0.09], [1.668, 4.769, 1.094], [2.453, 2.351, 0.804], [6.923, 4.604, 8.539], [8.07, 8.62, 0.493], [7.455, 0.868, 1.686], [3.909, 10.523, 2.371], [7.076, 3.933, 2.878], [6.218, 6.87, 9.847], [9.773, 8.257, 7.168], [4.624, 4.082, 3.716], [5.592, 10.52, 10.569], [4.34, 8.273, 8.92], [4.915, 6.754, 3.904], [0.53, 1.089, 9.261], [4.865, 0.188, 7.944], [8.885, 5.93, 8.457], [4.151, 9.551, 4.899], [6.749, 4.664, 5.466], [9.687, 2.921, 7.987], [6.265, 7.278, 6.843], [0.085, 7.453, 1.506], [2.631, 7.767, 3.234], [6.98, 1.735, 4.548], [2.709, 10.55, 10.224], [9.948, 0.421, 6.925], [10.491, 1.216, 0.93], [6.331, 4.611, 0.423], [7.507, 6.522, 2.775], [0.119, 3.168, 2.84], [2.844, 6.728, 6.207], [3.836, 2.354, 9.357], [1.56, 9.016, 7.733], [2.137, 4.875, 3.921], [8.595, 0.541, 9.549], [9.166, 3.598, 5.234], [5.123, 7.929, 1.301], [0.353, 7.887, 4.938], [7.166, 1.658, 7.212], [1.617, 3.567, 8.102], [9.075, 5.943, 0.531], [8.744, 3.311, 0.659], [2.371, 1.975, 3.279], [6.506, 2.286, 9.925], [10.649, 9.166, 9.952], [9.321, 8.829, 3.2], [2.464, 0.735, 7.266], [1.135, 10.138, 1.818], [4.895, 2.449, 1.572], [7.935, 10.003, 5.347], [4.178, 1.671, 5.412], [0.837, 6.446, 8.829], [4.03, 5.422, 1.502], [4.88, 3.377, 7.139], [1.241, 10.46, 4.255], [6.44, 9.383, 2.861], [7.385, 9.43, 8.399], [9.451, 0.987, 3.981]], "Sn": [[7.708, 0.067, 3.469], [3.186, 9.807, 8.41], [0.833, 8.62, 3.077], [4.156, 6.854, 10.562], [8.247, 5.052, 4.067], [7.446, 5.779, 7.0], [5.578, 3.063, 5.174], [5.744, 5.528, 2.46], [1.09, 7.332, 6.83], [3.993, 0.91, 0.641], [0.756, 1.768, 7.38], [10.548, 4.779, 8.212], [5.298, 3.77, 9.175], [9.666, 2.145, 10.031], [10.358, 4.58, 1.405], [6.659, 0.577, 8.844], [2.239, 3.686, 10.027], [9.128, 8.427, 5.235], [0.413, 4.15, 4.694], [3.157, 0.401, 4.264], [3.037, 3.722, 2.395], [6.883, 2.715, 1.231], [9.457, 9.755, 8.443], [4.536, 8.645, 3.166], [8.621, 1.627, 5.865], [0.45, 1.166, 2.878]]}}, "run_times": ["melt and quench on the learned potential PET-MAD-S 1.6 (with VASP's single points, to correct its pressure), 6 runs (98 atoms): 1,861 to 5,890 s each on 16 vCPUs (AMD EPYC).", "r²SCAN+rVV10 relaxation in VASP, 6 runs (98 atoms): 491 to 3,114 s each on 16 vCPUs (AMD EPYC, Intel Xeon).", "r²SCAN response to a field in VASP, 4 runs (98 atoms): 1,209 to 3,885 s each on 16 vCPUs (AMD EPYC, Intel Xeon).", "r²SCAN+rVV10 force constants in VASP, 4 runs (98 atoms): 1,051 to 1,939 s each on 16 vCPUs (AMD EPYC).", "r²SCAN+rVV10 elastic constants in VASP, 6 runs (98 atoms): 1,574 to 3,312 s each on 16 vCPUs (AMD EPYC, Intel Xeon).", "HSE06 levels in VASP, 4 runs (98 atoms): 263 to 392 s each on 16 vCPUs (AMD EPYC, Intel Xeon).", "r²SCAN optical spectrum in VASP, 4 runs (98 atoms): 1,097 to 1,161 s each on 16 vCPUs (AMD EPYC, Intel Xeon)."]}